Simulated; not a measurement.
{"material": "P6₃/mmc Er(0001) on Fm-3m Ir(111)", "family": "joints between two conductors", "design": {"substrate": "Ir", "film": "Er", "fit": 1}, "method": "One abrupt interface between two stoichiometric slabs in vacuum, at 0 K, with the film strained to the substrate. Indices are on the axes of each space group's standard setting. Each crystal was relaxed beforehand in r²SCAN+rVV10 in VASP. The learned potential PET-MAD ranked its faces and endings, and with D3 chose the arrangement, and but for magnetic metals and some other magnets set the film's thinning and inner displacements and each slab's far face, which DFT holds as they are. r²SCAN+rVV10 in our DFT code (PAW, 480 eV, dipole correction) relaxed up to 6 Å on each side of the interface, and the same atoms of each slab alone, for up to three pairs of endings. The values are those of the pair with the highest work of separation less the cost of its two cuts, which is the potential's less what the bare slabs gain in DFT.", "check_against_measurements": {"summary": "The works were compared with published values for 30 pairs. The 6 pairs of solid elements, whose values rest on estimated surface energies, were 0.27 J/m² off (root mean square), but the 24 of a metal on a carbide, nitride or boride, mostly measured as liquid drops and then raised by 28% (the median by which the solid metals' calculated surface energies exceed their liquids' measured surface tensions), were 1.3 J/m² too high on average, and their differences hardly beat predicting none (1.15 against 1.26 J/m²). The work functions of 41 faces, nearly all of elements, were 0.31 eV off, and 0.11 eV too low on average. Works between other compounds, and the distance, are unchecked. About a fifth of the library was added after this comparison: most of its magnets, ordered alloys and semimetals, every crystal of over 24 atoms, and those with Pr, Nd or a noble gas.", "properties": {"work of separation": {"bar": "missed, with an error in a change of 1.18 J/m², against a bar of 0.45 and 1.44 for predicting no change", "least_change_taken_as_resolved": "1.45 J/m²"}, "contact potential": {"bar": "missed, with an error in a change of 0.41 eV, against a bar of 0.30 and 0.82 for predicting no change", "least_change_taken_as_resolved": "0.45 eV"}}}, "known_limit": "Where our DFT code holds a lanthanide's 4f shell in the core, it uses pslibrary's PAW files with an added f projector. That projector was set by agreement with VASP, so a repeat in VASP isn't wholly independent.", "warnings": ["The 4f electrons of Er are held in the core, as for a trivalent atom, by pslibrary's PAW files with an added f projector that was set by agreement with VASP.", "Nothing tests whether the two crystals would react, or whether this interface could be grown. Other faces, endings or oxygen contents can give very different values."], "substrate": {"formula": "Ir", "space_group": "Fm-3m", "lattice_lengths_A": [3.833, 3.833, 3.833], "face": "(111)", "cells_in_the_ending": 1, "outer_planes_before_relaxing": "Ir, Ir at 2.2 Å", "bare_work_function_eV": 5.62}, "film": {"formula": "Er", "space_group": "P6_3/mmc", "lattice_lengths_A": [3.568, 3.568, 5.516], "face": "(0001)", "cells_in_the_ending": 1, "outer_planes_before_relaxing": "Er, Er at 2.8 Å", "note": "The lattice lengths are the unstrained crystal's, and the bare levels the strained film's.", "bare_work_function_eV": 3.37}, "fit": "4 cells of Er(0001) on 7 of Ir(111), with [2-1-10] along [2-31], in 44.5 Å² and 62 atoms; the film is strained by +0.5% and +0.5% in the plane and −0.4% along its normal", "values": {"work_of_separation_J_per_m2": 5.06, "shortest_distance_across_A": 2.53, "contact_potential_eV": -2.25}, "standard_errors": {}, "definitions": {"work_of_separation_J_per_m2": "The energy to part the interface into two relaxed slabs, with the film still strained.", "shortest_distance_across_A": "The shortest distance between an atom of the substrate and one of the film.", "contact_potential_eV": "The film's work function less the substrate's, on the bare faces that join."}, "search": ["the learned potential PET-MAD, with D3's dispersion, relaxed 32 placings, and has a work of separation of 4.76 J/m² for this one", "Er ends, before relaxing and in one cell of its face, in Er, Er at 2.8 Å", "the potential has no spin, and was given Y in place of Er"], "other_endings": [], "bonding": "shortest distance across 2.53 Å (Er–Ir, the film's atom first); contacts within 1.17 times their covalent radii and 0.7 Å of both atoms' shortest: Er–Ir 29.2 per nm² at 2.53–3.25 Å", "structure": {"cell_A": [[-1.355, 7.041, 0.0], [-5.42, -4.694, 0.0], [0.0, 0.0, 38.4]], "symbols": "Ir Ir Ir Ir Ir Ir Ir Ir Ir Ir Ir Ir Ir Ir Ir Ir Ir Ir Ir Ir Ir Ir Ir Ir Ir Ir Ir Ir Ir Ir Ir Ir Ir Ir Ir Ir Ir Ir Ir Ir Ir Ir Er Er Er Er Er Er Er Er Er Er Er Er Er Er Er Er Er Er Er Er", "substrate_atoms": 42, "positions_from_the_learned_potential_A": [[-2.71, -1.57, 6.75], [-4.06, -0.78, 8.92], [-4.07, -2.35, 11.12], [-2.7, -1.57, 13.34], [-4.04, -0.78, 15.5], [-4.03, -2.28, 17.85], [-4.06, 0.78, 6.75], [-5.42, 1.56, 8.92], [-5.42, 0.0, 11.12], [-4.06, 0.79, 13.35], [-5.43, 1.59, 15.5], [-5.42, 0.0, 17.55], [-1.35, 0.78, 6.75], [-2.71, 1.56, 8.92], [-2.71, 0.0, 11.12], [-1.35, 0.78, 13.37], [-2.7, 1.59, 15.58], [-2.77, 0.05, 17.84], [-2.71, 3.13, 6.75], [-4.06, 3.91, 8.92], [-4.07, 2.35, 11.12], [-2.72, 3.13, 13.34], [-4.06, 3.91, 15.58], [-4.14, 2.35, 17.86], [-5.42, 3.13, 6.75], [-5.42, -3.13, 8.92], [0.0, 0.0, 11.12], [-5.42, 3.14, 13.34], [-5.41, -3.15, 15.58], [-1.37, 6.97, 17.84], [-5.42, -1.57, 6.75], [-1.35, 3.91, 8.92], [-1.36, 2.35, 11.12], [-5.42, -1.57, 13.35], [-1.37, 3.89, 15.5], [-1.28, 2.37, 17.84], [-1.35, 5.48, 6.75], [-1.35, -0.78, 8.92], [-2.71, 4.69, 11.12], [-1.37, 5.48, 13.35], [-1.38, -0.78, 15.58], [-2.67, 4.63, 17.85], [-2.69, 2.35, 31.65], [-4.05, 3.92, 28.88], [-2.7, 2.36, 26.01], [-4.05, 3.93, 23.18], [-2.7, 2.35, 20.17], [-2.02, -1.17, 31.65], [-3.37, 0.4, 28.88], [-2.02, -1.16, 26.01], [-3.38, 0.4, 23.15], [-2.02, -1.15, 20.16], [-5.4, -0.0, 31.65], [-1.34, 6.27, 28.88], [-5.41, 0.01, 26.01], [-1.34, 6.27, 23.15], [-5.42, 0.02, 20.11], [-4.73, -3.52, 31.65], [-0.66, 2.75, 28.88], [-4.73, -3.51, 26.01], [-0.66, 2.76, 23.15], [-4.74, -3.51, 20.17]], "relaxed_positions_A": [[-2.71, -1.57, 6.75], [-4.06, -0.78, 8.92], [-4.07, -2.35, 11.12], [-2.7, -1.57, 13.34], [-4.05, -0.78, 15.51], [-4.02, -2.29, 17.83], [-4.06, 0.78, 6.75], [-5.42, 1.56, 8.92], [-5.42, 0.0, 11.12], [-4.06, 0.79, 13.34], [-5.43, 1.58, 15.51], [-5.42, -0.0, 17.58], [-1.35, 0.78, 6.75], [-2.71, 1.56, 8.92], [-2.71, 0.0, 11.12], [-1.35, 0.78, 13.36], [-2.7, 1.58, 15.57], [-2.77, 0.05, 17.82], [-2.71, 3.13, 6.75], [-4.06, 3.91, 8.92], [-4.07, 2.35, 11.12], [-2.71, 3.13, 13.34], [-4.06, 3.91, 15.58], [-4.14, 2.36, 17.83], [-5.42, 3.13, 6.75], [-5.42, -3.13, 8.92], [0.0, 0.0, 11.12], [-5.42, 3.14, 13.34], [-5.41, -3.14, 15.57], [-1.37, 6.97, 17.83], [-5.42, -1.57, 6.75], [-1.35, 3.91, 8.92], [-1.36, 2.35, 11.12], [-5.42, -1.57, 13.34], [-1.36, 3.89, 15.51], [-1.29, 2.37, 17.83], [-1.35, 5.48, 6.75], [-1.35, -0.78, 8.92], [-2.71, 4.69, 11.12], [-1.36, 5.48, 13.34], [-1.37, -0.78, 15.57], [-2.69, 4.63, 17.83], [-2.7, 2.34, 31.42], [-4.06, 3.91, 28.66], [-2.7, 2.35, 25.78], [-4.06, 3.92, 23.09], [-2.71, 2.34, 20.13], [-2.02, -1.18, 31.42], [-3.38, 0.39, 28.66], [-2.03, -1.17, 25.78], [-3.39, 0.41, 23.05], [-2.02, -1.15, 20.12], [-5.41, -0.01, 31.42], [-1.35, 6.26, 28.66], [-5.41, 0.0, 25.78], [-1.35, 6.26, 23.05], [-5.42, 0.01, 20.12], [-4.73, -3.53, 31.42], [-0.67, 2.74, 28.66], [-4.74, -3.52, 25.78], [-0.66, 2.75, 23.05], [-4.75, -3.51, 20.13]], "largest_force_eV_per_A": 0.023}, "run_times": ["structure search with the learned potential PET-MAD and D3 (62 atoms): 80 s on 16 vCPUs (AMD EPYC).", "r²SCAN+rVV10 relaxation of a slab in our DFT code, 3 runs (20 to 62 atoms): 70 to 220 s each on 16 vCPUs (AMD EPYC).", "r²SCAN+rVV10 single point of a slab in our DFT code, 3 runs (20 to 62 atoms): 54 to 207 s each on 16 vCPUs (AMD EPYC)."]}